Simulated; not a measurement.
{"material": "amorphous SiO₂/largely crystalline HfO₂ with an oxide layer of 75% Zr and 25% Ge", "family": "dipole layers between amorphous silica and largely crystalline hafnia", "design": {"dopant": "Zr", "codopant": "Ge", "share": 25}, "added_cations_1e14_per_cm2": {"Ge": 1.81, "Zr": 5.44}, "method": "Learned potentials made this structure. NEP89 quenched the two films, and PET-MAD relaxed them, and then, with every mass set to 25 u, melted the middle of the stack at 5000 K, held it at 3200 K for 4.5 ps, cooled it to 1400 K in 9 ps and then to 100 K, and relaxed it. r²SCAN at 500 eV (PAW, Γ point, dipole correction) then relaxed it for up to 12 steps, towards 0.12 eV/Å. Atoms tagged 0 stayed where the potentials put them, and those tagged 2 moved as one body. The undoped stacks' and crystalline oxides' values were calculated beforehand in the DFT code, with the same PAW files. A threshold shift is the vacuum step of a blank, which is the same stack with a layer of HfO₂, less this stack's.", "check_against_measurements": "This method missed its check: for six elements, differences between mean shifts were 0.32 V off, where 0.25 was allowed and predicting no change gives 0.44. That supports a large change's direction, and not its size. The other quantities are unchecked. No measured shift was compared for Ge. No measured shift was compared for Zr.", "limits": "There is no silicon channel, gate metal or fixed charge, and the layer was put at the interface by hand. The potentials have no explicit long-range electrostatics. PET-MAD's energies favour large dipoles more than r²SCAN's do, so it probably exaggerates differences between layers. The slab's free faces can set its gap. The melt's height is fixed by an assumed volume for each oxide, which the added thickness mostly repeats.", "note": "This is one small glass. Its step scatters from glass to glass by 0.6 to 1.2 V, depending on the layer, so only the mean of many is a prediction. A state's shares are as the DFT code divides it among the atoms, and another division would give other shares.", "zero_of_the_shifts": "The blank only adds HfO₂ to HfO₂, which should shift nothing, yet its vacuum step lies 0.26 ± 0.05 V from that of the stack with no layer, for an unknown cause. So the zero of these shifts is unsure by about that much, and those from the blank were mostly more negative than the measured ones. This layer's mean shift is negative from the blank and positive from the stack with no layer, so the calculation doesn't show which way it moves a threshold.", "threshold_shift_of_all_cells_V": {"mean": -0.097, "standard_error": 0.07, "cells": 127, "mean_from_the_stack_with_no_layer": 0.168}, "r2SCAN": {"vacuum_step_hafnia_less_silica_eV": -1.65, "slab_gap_eV": 4.451, "highest_filled_state_shares": {"O": 0.95, "Si": 0.01, "Hf": 0.02, "Zr": 0.01, "Ge": 0.0}, "lowest_empty_state_shares": {"O": 0.4, "Si": 0.0, "Hf": 0.59, "Zr": 0.01, "Ge": 0.0}, "threshold_shift_V": 0.596, "largest_force_left_eV_per_angstrom": 0.117, "dopants": {"Ge": {"effective_coordination_number": 3.99, "oxygen_bond_angstrom": 1.756, "share_of_its_oxygens_on_Si": 0.25, "share_of_its_oxygens_on_Hf": 0.38}, "Zr": {"effective_coordination_number": 5.05, "oxygen_bond_angstrom": 2.071, "share_of_its_oxygens_on_Si": 0.15, "share_of_its_oxygens_on_Hf": 0.63}}, "Si_O_Si_bridges": 45, "oxygens_on_one_Si": 6, "O_O_bonds": 0}, "structure_from_the_learned_potentials": {"cell_angstrom": [10.5, 10.5, 29.0], "elements": "O Si O O O Si Si Si Si O O Si O O Si O O Si O O O Si O O O O O Si Si Si O O O O O Si O Si O Si O O O Si Si O O O Si Si O O Si O Si O O O O O O Si O O Si O O O O O O Si Hf O O Hf O Hf O Hf O O Hf O Hf O O O O O Hf Hf Hf O O Hf O O O Hf O Hf O Hf O O O O Hf Hf Hf Hf O Hf O O O Hf O O O O O Hf O Hf O O O O Hf O O O O Hf O O O O O Hf O O O O O Zr O O Zr Zr Zr O O Ge O O O O O O Zr O Zr O O Ge", "tags": "000101101000011110101101111000110100010111000001100111101000011001010111222211211122221111112221221122221111221112222112212122111112211121222211111111111111111111111111", "positions_angstrom": [[9.705, 2.914, 5.198], [5.353, 4.503, 6.609], [2.316, 9.972, 5.723], [5.962, 3.897, 10.582], [0.91, 6.389, 7.539], [9.514, 6.0, 11.883], [6.368, 0.177, 11.272], [0.956, 6.766, 5.94], [1.539, 7.398, 11.662], [6.154, 0.969, 7.805], [7.594, 1.298, 5.637], [10.492, 2.656, 8.349], [0.578, 3.699, 7.253], [8.16, 8.604, 10.028], [4.989, 2.645, 10.92], [1.729, 7.297, 10.027], [2.383, 10.402, 10.26], [9.18, 1.547, 5.975], [5.466, 10.117, 10.017], [6.654, 5.392, 6.23], [5.432, 1.425, 15.38], [2.601, 10.26, 11.912], [1.204, 1.643, 8.727], [2.018, 1.082, 12.716], [8.574, 5.593, 13.121], [5.863, 1.607, 11.781], [0.123, 4.841, 11.683], [7.882, 5.614, 7.235], [3.874, 9.891, 6.26], [2.011, 6.292, 8.725], [10.478, 7.277, 12.102], [6.354, 6.4, 9.788], [5.508, 2.968, 6.092], [1.02, 6.143, 14.76], [10.183, 0.298, 5.626], [0.75, 9.684, 6.189], [4.953, 0.424, 5.557], [7.815, 7.12, 9.546], [9.308, 1.839, 7.574], [2.336, 2.642, 12.391], [10.324, 10.255, 10.098], [3.842, 3.068, 11.965], [0.666, 5.363, 5.117], [6.073, 1.426, 6.239], [3.725, 6.947, 6.422], [9.153, 5.271, 6.391], [5.13, 4.514, 8.23], [1.846, 4.852, 9.464], [0.77, 4.093, 10.435], [10.303, 4.247, 5.932], [4.221, 5.457, 5.965], [10.013, 3.509, 9.6], [1.125, 0.08, 9.193], [9.177, 9.574, 12.345], [6.288, 4.825, 9.324], [3.804, 10.355, 7.824], [7.846, 0.503, 10.67], [2.442, 7.147, 5.486], [4.506, 8.368, 6.185], [0.769, 9.697, 7.822], [0.193, 8.203, 5.723], [8.04, 9.643, 13.486], [6.581, 9.752, 12.646], [7.91, 7.113, 7.886], [4.909, 0.551, 8.774], [3.663, 5.315, 14.938], [7.689, 4.542, 8.457], [4.437, 1.922, 9.556], [3.37, 6.848, 8.018], [1.892, 8.858, 12.245], [8.792, 6.177, 10.441], [8.948, 9.83, 10.76], [0.919, 6.474, 23.445], [0.911, 2.472, 21.877], [0.919, 4.997, 22.061], [4.417, 1.22, 23.457], [9.495, 3.17, 15.489], [2.791, 9.624, 17.86], [2.669, 5.324, 23.877], [6.134, 10.119, 18.466], [2.698, 7.795, 16.566], [9.723, 8.886, 20.155], [6.167, 3.884, 22.351], [6.169, 0.072, 23.883], [0.916, 1.217, 23.457], [7.915, 10.251, 22.063], [0.997, 8.628, 18.186], [4.558, 8.778, 18.254], [6.14, 6.314, 20.111], [0.837, 6.055, 18.101], [7.849, 2.275, 19.626], [4.365, 7.384, 19.784], [7.918, 6.473, 23.448], [4.414, 7.721, 21.869], [0.917, 10.252, 22.055], [0.751, 2.231, 19.715], [2.666, 2.514, 23.831], [7.912, 2.474, 21.871], [6.168, 1.092, 19.97], [7.722, 8.014, 16.355], [6.17, 7.763, 23.825], [7.916, 1.222, 23.455], [4.418, 10.248, 22.068], [2.667, 3.882, 22.355], [9.642, 3.595, 20.202], [9.85, 0.94, 16.701], [6.33, 9.457, 16.39], [9.389, 5.856, 16.389], [6.167, 9.135, 22.353], [9.666, 9.138, 22.341], [9.95, 9.998, 18.27], [4.522, 2.36, 19.722], [2.008, 2.392, 16.109], [4.418, 6.468, 23.452], [2.661, 7.766, 23.822], [9.66, 2.518, 23.833], [7.913, 7.723, 21.862], [1.089, 7.324, 19.817], [4.706, 6.205, 17.939], [9.668, 5.328, 23.875], [4.416, 4.997, 22.062], [8.063, 0.498, 14.369], [9.668, 7.769, 23.812], [4.429, 6.772, 15.975], [4.414, 2.47, 21.872], [2.666, 9.134, 22.347], [2.621, 2.987, 20.074], [6.108, 3.664, 20.178], [1.923, 3.646, 13.586], [6.215, 8.894, 20.197], [6.187, 5.023, 18.564], [9.668, 0.074, 23.873], [6.168, 5.322, 23.876], [7.31, 1.244, 17.762], [8.014, 8.341, 14.409], [7.949, 7.635, 19.828], [2.663, 0.072, 23.876], [7.864, 3.801, 18.22], [7.917, 5.001, 22.06], [0.92, 7.723, 21.859], [6.164, 2.514, 23.826], [9.665, 3.886, 22.356], [9.458, 1.058, 19.591], [9.695, 8.591, 16.561], [4.788, 3.351, 17.934], [4.136, 0.848, 18.315], [7.007, 3.513, 15.237], [7.775, 1.784, 15.83], [7.759, 6.427, 18.193], [4.702, 8.143, 14.624], [8.186, 5.025, 14.997], [3.937, 1.977, 16.535], [9.556, 5.05, 18.447], [7.95, 9.094, 18.32], [4.049, 10.19, 12.638], [2.271, 5.349, 13.866], [2.708, 8.865, 20.103], [1.328, 0.593, 18.601], [9.652, 6.343, 19.991], [6.631, 6.307, 15.787], [0.297, 3.294, 18.001], [2.486, 6.256, 12.368], [4.828, 10.037, 14.513], [1.504, 2.833, 11.047], [0.687, 7.165, 16.441], [3.374, 10.45, 16.019], [2.745, 6.279, 20.044], [0.298, 2.424, 16.435]]}, "structure_after_r2SCAN": {"cell_angstrom": [10.5, 10.5, 29.0], "elements": "O Si O O O Si Si Si Si O O Si O O Si O O Si O O O Si O O O O O Si Si Si O O O O O Si O Si O Si O O O Si Si O O O Si Si O O Si O Si O O O O O O Si O O Si O O O O O O Si Hf O O Hf O Hf O Hf O O Hf O Hf O O O O O Hf Hf Hf O O Hf O O O Hf O Hf O Hf O O O O Hf Hf Hf Hf O Hf O O O Hf O O O O O Hf O Hf O O O O Hf O O O O Hf O O O O O Hf O O O O O Zr O O Zr Zr Zr O O Ge O O O O O O Zr O Zr O O Ge", "tags": "000101101000011110101101111000110100010111000001100111101000011001010111222211211122221111112221221122221111221112222112212122111112211121222211111111111111111111111111", "positions_angstrom": [[9.705, 2.914, 5.198], [5.353, 4.503, 6.609], [2.316, 9.972, 5.723], [5.946, 3.887, 10.588], [0.91, 6.389, 7.539], [9.554, 5.984, 11.772], [6.387, 0.162, 11.211], [0.956, 6.766, 5.94], [1.557, 7.379, 11.608], [6.154, 0.969, 7.805], [7.594, 1.298, 5.637], [10.492, 2.656, 8.349], [0.578, 3.699, 7.253], [8.137, 8.605, 10.019], [5.002, 2.62, 10.932], [1.701, 7.324, 9.978], [2.383, 10.356, 10.212], [9.18, 1.547, 5.975], [5.482, 10.094, 9.975], [6.654, 5.392, 6.23], [5.477, 1.344, 15.173], [2.611, 10.215, 11.848], [1.204, 1.643, 8.727], [1.993, 1.014, 12.656], [8.492, 5.557, 12.89], [5.912, 1.588, 11.758], [0.171, 4.823, 11.656], [7.882, 5.614, 7.235], [3.874, 9.891, 6.26], [2.011, 6.292, 8.725], [10.5, 7.259, 12.063], [6.403, 6.372, 9.83], [5.508, 2.968, 6.092], [1.02, 6.058, 14.549], [10.183, 0.298, 5.626], [0.75, 9.684, 6.189], [4.953, 0.424, 5.557], [7.838, 7.117, 9.527], [9.308, 1.839, 7.574], [2.328, 2.565, 12.335], [10.32, 10.278, 10.052], [3.855, 2.996, 11.996], [0.666, 5.363, 5.117], [6.073, 1.426, 6.239], [3.725, 6.947, 6.422], [9.153, 5.271, 6.391], [5.13, 4.514, 8.23], [1.874, 4.85, 9.451], [0.808, 4.072, 10.409], [10.303, 4.247, 5.932], [4.221, 5.457, 5.965], [10.024, 3.505, 9.602], [1.129, 0.08, 9.167], [9.23, 9.575, 12.262], [6.291, 4.813, 9.328], [3.804, 10.355, 7.824], [7.858, 0.517, 10.612], [2.442, 7.147, 5.486], [4.506, 8.368, 6.185], [0.769, 9.697, 7.822], [0.193, 8.203, 5.723], [8.07, 9.561, 13.368], [6.606, 9.689, 12.542], [7.91, 7.113, 7.886], [4.909, 0.551, 8.774], [3.689, 5.217, 14.725], [7.689, 4.542, 8.457], [4.432, 1.904, 9.574], [3.37, 6.848, 8.018], [1.934, 8.813, 12.233], [8.922, 6.19, 10.297], [8.95, 9.841, 10.692], [0.909, 6.358, 23.133], [0.901, 2.356, 21.565], [0.909, 4.881, 21.749], [4.407, 1.104, 23.146], [9.477, 3.149, 15.208], [2.792, 9.54, 17.575], [2.659, 5.208, 23.565], [6.109, 10.031, 18.206], [2.689, 7.742, 16.289], [9.719, 8.795, 19.852], [6.156, 3.767, 22.039], [6.159, -0.044, 23.572], [0.905, 1.101, 23.145], [7.905, 10.135, 21.751], [0.988, 8.569, 17.896], [4.554, 8.671, 17.956], [6.137, 6.204, 19.806], [0.812, 6.003, 17.792], [7.844, 2.192, 19.332], [4.352, 7.263, 19.478], [7.907, 6.357, 23.136], [4.404, 7.605, 21.558], [0.907, 10.136, 21.744], [0.748, 2.172, 19.401], [2.656, 2.398, 23.52], [7.902, 2.358, 21.56], [6.154, 0.997, 19.703], [7.734, 7.913, 16.136], [6.16, 7.647, 23.513], [7.906, 1.106, 23.144], [4.408, 10.132, 21.756], [2.657, 3.766, 22.044], [9.628, 3.52, 19.89], [9.827, 0.932, 16.458], [6.306, 9.338, 16.122], [9.337, 5.873, 16.099], [6.157, 9.019, 22.041], [9.656, 9.022, 22.03], [9.948, 9.945, 17.988], [4.518, 2.269, 19.424], [2.0, 2.286, 15.831], [4.408, 6.352, 23.14], [2.651, 7.65, 23.51], [9.649, 2.402, 23.522], [7.903, 7.607, 21.551], [1.071, 7.243, 19.508], [4.663, 6.084, 17.679], [9.658, 5.212, 23.563], [4.406, 4.881, 21.75], [8.067, 0.391, 14.266], [9.657, 7.653, 23.5], [4.425, 6.707, 15.724], [4.404, 2.354, 21.56], [2.656, 9.018, 22.036], [2.62, 2.911, 19.781], [6.113, 3.57, 19.863], [1.855, 3.581, 13.489], [6.197, 8.79, 19.902], [6.178, 4.926, 18.244], [9.658, -0.042, 23.561], [6.157, 5.206, 23.564], [7.301, 1.148, 17.522], [8.023, 8.197, 14.19], [7.938, 7.537, 19.529], [2.652, -0.044, 23.564], [7.872, 3.703, 17.885], [7.906, 4.885, 21.748], [0.909, 7.607, 21.547], [6.154, 2.398, 23.514], [9.655, 3.769, 22.044], [9.46, 0.992, 19.313], [9.685, 8.589, 16.282], [4.793, 3.253, 17.639], [4.13, 0.76, 18.041], [6.952, 3.478, 15.051], [7.76, 1.767, 15.632], [7.749, 6.343, 17.904], [4.687, 8.044, 14.343], [8.13, 4.974, 14.75], [3.939, 1.906, 16.254], [9.553, 4.983, 18.136], [7.933, 9.012, 18.047], [4.089, 10.206, 12.482], [2.281, 5.268, 13.686], [2.704, 8.765, 19.796], [1.325, 0.529, 18.314], [9.638, 6.251, 19.693], [6.576, 6.235, 15.577], [0.312, 3.254, 17.694], [2.522, 6.202, 12.218], [4.909, 9.937, 14.329], [1.549, 2.796, 10.973], [0.67, 7.151, 16.158], [3.399, 10.38, 15.752], [2.715, 6.19, 19.737], [0.293, 2.385, 16.125]]}, "run_times": ["melt and quench of 2 cells with the learned potential PET-MAD, 64 runs (168 atoms): 2,061 to 4,903 s each on 4 vCPUs (AMD EPYC, Intel Xeon).", "r²SCAN relaxation, 128 runs (168 atoms): 101 to 600 s each on 16 vCPUs (AMD EPYC, Intel Xeon).", "HSE06 single point, 4 runs (168 atoms): 434 to 776 s each on 16 vCPUs (AMD EPYC, Intel Xeon)."]}